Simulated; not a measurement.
{"formula": "Rb8Au3OBr3", "space_group": "R-3m", "property": "orbital make-up of the electronic states", "method": {"name": "r²SCAN+rVV10, with Löwdin's projections of the states", "program": "our DFT code", "known_error": "In our tests on 61 crystals, our DFT code and VASP agreed within 0.05 eV on a centre and 1 point on a share nine times in ten, but another choice of orbitals often changes a share by 10 to 60% of itself, and typically moves a centre by 0.1 eV, or by 0.3 for an early metal's d and 0.7 for a metal's p."}, "notes": ["Our DFT code projects the states on free atoms' orbitals, made orthogonal by Löwdin's method, and our own script averages over energy, so counts and shares are approximate.", "A shell's centre is the mean energy of the middle 80% of its filled states, over all its element's atoms, and its marks are the means around their 10% and 90% points. Its count includes its share of the bonds, so a formally empty shell has one too.", "What a shell has below the lowest energy that is counted, as in the 2s bands of N, O and F, is left out, so its count can be short.", "Energies are from the valence-band top, and states are counted down to −12 eV, or −17 for Rb 4p. A shell may have gaps between its marks, so its centre is a mean and needn't be a level. Weight in a distant band can pull a mark far out, and the centre too.", "The shares of the highest filled and the lowest empty state are means over any states that are degenerate with them. Those within 0.3 eV can differ, since a flatter band nearby can outweigh that state.", "These states are calculated without spin–orbit coupling, which would split Au 5d, Br 4p and Rb 4p.", "The remaining notes are on the crystal's structure and ground state.", "In our tests on compounds of Rh, Ir, Pd, Pt or Au with oxygen or a halogen, the gap in r²SCAN+rVV10 was typically 30 to 50% narrower than HSE06's, which may itself be too wide."], "caution": "Some of these results are doubtful; see the notes after them.", "values": {"filled_shells": {"Rb 4p": {"electrons_per_atom": 6.0, "centre_eV": -11.09, "lower_mark_eV": -11.3, "upper_mark_eV": -10.8}, "Au 5d": {"electrons_per_atom": 10.0, "centre_eV": -2.56, "lower_mark_eV": -2.7, "upper_mark_eV": -2.5}, "O 2p": {"electrons_per_atom": 5.4, "centre_eV": -0.02, "lower_mark_eV": -0.1, "upper_mark_eV": 0.0}, "Br 4p": {"electrons_per_atom": 5.8, "centre_eV": -2.97, "lower_mark_eV": -3.2, "upper_mark_eV": -2.7}}, "shares_within_0.3_eV_of_the_valence_band_top_percent": {"O 2p": 89, "the rest": 11}, "shares_within_0.3_eV_of_the_conduction_band_bottom_percent": {"O 2p": 4, "Br 4p": 1, "the rest": 95}, "shares_of_the_highest_filled_state_percent": {"O 2p": 90, "the rest": 10}, "shares_of_the_lowest_empty_state_percent": {"O 2p": 8, "the rest": 92}}, "structure": {"cell": {"a": 9.556, "c": 23.538}, "sites": [["Rb", "6c", 0, 0, 0.251], ["Rb", "18h", 0.136, 0.864, 0.5684], ["Au", "9d", 0.5, 0, 0.5], ["O", "3b", 0, 0, 0.5], ["Br", "9e", 0.5, 0, 0]], "relaxed_in": "r²SCAN+rVV10", "starting_structure": "a calculated one from the Alexandria database"}, "ground_state": {"method": "r²SCAN+rVV10", "program": "our DFT code", "energy_above_hull_meV_per_atom": 69, "magnetic_order": "none"}, "notes_on_the_results": {"notes": ["The highest energy at which Rb 4p holds most of the states is −10.79 eV, and the next band begins 7.40 eV above that.", "The rest of the states lies in shells that aren't named, such as most elements' outer s, or in no orbital, as between the atoms. At the conduction-band bottom it is so large that the named shells are a poor description. Most metals' empty p shells aren't projected on, so their neighbours' counts and shares take in part of that weight."]}, "run_times": {"this_property": ["Our DFT code, r²SCAN+rVV10 single point with density of states (15 atoms, 4×4×4 k-mesh, 7×7×7 k-mesh for the density of states): 55 s on 16 vCPUs (Intel Xeon)."]}}